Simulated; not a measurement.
{"material": "amorphous SiO₂/largely crystalline HfO₂ with an oxide layer of 75% Zr and 25% Y", "family": "dipole layers between amorphous silica and largely crystalline hafnia", "design": {"dopant": "Y", "codopant": "Zr", "share": 75}, "added_cations_1e14_per_cm2": {"Y": 1.81, "Zr": 5.44}, "method": "Learned potentials made this structure. NEP89 quenched the two films, and PET-MAD relaxed them, and then, with every mass set to 25 u, melted the middle of the stack at 5000 K, held it at 3200 K for 4.5 ps, cooled it to 1400 K in 9 ps and then to 100 K, and relaxed it. r²SCAN at 500 eV (PAW, Γ point, dipole correction) then relaxed it for up to 12 steps, towards 0.12 eV/Å. Atoms tagged 0 stayed where the potentials put them, and those tagged 2 moved as one body. The undoped stacks' and crystalline oxides' values were calculated beforehand in the DFT code, with the same PAW files. A threshold shift is the vacuum step of a blank, which is the same stack with a layer of HfO₂, less this stack's.", "check_against_measurements": "This method missed its check: for six elements, differences between mean shifts were 0.32 V off, where 0.25 was allowed and predicting no change gives 0.44. That supports a large change's direction, and not its size. The other quantities are unchecked. Measured with Y alone, in other stacks: −0.14 V for 0.1 nm of its oxide, and −0.22 V for 0.7 nm (Zheng et al., IEEE Transactions on Electron Devices, 2022). No measured shift was compared for Zr.", "limits": "There is no silicon channel, gate metal or fixed charge, and the layer was put at the interface by hand. The potentials have no explicit long-range electrostatics. PET-MAD's energies favour large dipoles more than r²SCAN's do, so it probably exaggerates differences between layers. The slab's free faces can set its gap. The melt's height is fixed by an assumed volume for each oxide, which the added thickness mostly repeats.", "note": "This is one small glass. Its step scatters from glass to glass by 0.6 to 1.2 V, depending on the layer, so only the mean of many is a prediction. A state's shares are as the DFT code divides it among the atoms, and another division would give other shares.", "zero_of_the_shifts": "The blank only adds HfO₂ to HfO₂, which should shift nothing, yet its vacuum step lies 0.26 ± 0.05 V from that of the stack with no layer, for an unknown cause. So the zero of these shifts is unsure by about that much, and those from the blank were mostly more negative than the measured ones. This layer's mean shift is negative from the blank and positive from the stack with no layer, so the calculation doesn't show which way it moves a threshold.", "threshold_shift_of_all_cells_V": {"mean": -0.12, "standard_error": 0.061, "cells": 127, "mean_from_the_stack_with_no_layer": 0.141}, "r2SCAN": {"vacuum_step_hafnia_less_silica_eV": -1.679, "slab_gap_eV": 3.659, "highest_filled_state_shares": {"O": 0.95, "Si": 0.03, "Hf": 0.01, "Y": 0.01, "Zr": 0.01}, "lowest_empty_state_shares": {"O": 0.4, "Si": 0.0, "Hf": 0.59, "Y": 0.0, "Zr": 0.0}, "threshold_shift_V": 0.34, "largest_force_left_eV_per_angstrom": 0.082, "dopants": {"Y": {"effective_coordination_number": 4.83, "oxygen_bond_angstrom": 2.225, "share_of_its_oxygens_on_Si": 0.27, "share_of_its_oxygens_on_Hf": 0.64}, "Zr": {"effective_coordination_number": 5.41, "oxygen_bond_angstrom": 2.094, "share_of_its_oxygens_on_Si": 0.48, "share_of_its_oxygens_on_Hf": 0.69}}, "Si_O_Si_bridges": 39, "oxygens_on_one_Si": 18, "O_O_bonds": 0}, "structure_from_the_learned_potentials": {"cell_angstrom": [10.5, 10.5, 30.0], "elements": "O Si O O O O Si O O O Si O O O Si O O Si O Si O Si O O O Si O Si Si O Si Si O O O O Si O O O O O Si O O O O O Si Si Si Si O O O O O O O O Si O O Si Si Si O O Si O Si O Hf O O O Hf Hf Hf O O O Hf Hf O O O Hf Hf O O Hf O O O O Hf O O Hf Hf Hf O O O O O O Hf O Hf O O O O O Hf O Hf Hf O Hf O Hf O O O O O O Hf O Hf O O O O O Hf Hf O O O O Y Y O Zr O O Zr O O O Zr O O O Zr Zr O Zr O O O O O", "tags": "10101111011001011011101010001011110111000010000100101010010000010110110022222221112212211212111112211222112221112121212121212121221122121211121111111111111111111111111", "positions_angstrom": [[5.539, 7.919, 18.454], [9.276, 6.598, 9.169], [0.839, 9.726, 12.808], [2.996, 5.014, 5.452], [5.671, 4.89, 14.452], [8.85, 8.78, 12.156], [8.843, 2.761, 15.02], [8.874, 2.815, 13.346], [1.563, 6.036, 7.183], [6.599, 7.445, 11.757], [2.247, 10.488, 13.045], [9.256, 2.443, 7.737], [2.486, 1.594, 9.176], [9.293, 6.936, 14.213], [8.118, 1.306, 7.626], [6.725, 9.983, 11.081], [10.141, 1.949, 15.617], [5.619, 5.34, 8.723], [2.893, 0.328, 11.618], [3.432, 0.64, 10.155], [4.724, 9.34, 15.932], [3.418, 9.474, 7.706], [1.545, 5.433, 17.408], [8.483, 7.932, 8.651], [7.507, 4.953, 12.419], [4.455, 5.193, 6.155], [5.246, 6.572, 5.793], [1.819, 4.564, 6.52], [8.654, 2.135, 11.882], [4.248, 5.209, 7.813], [3.553, 8.508, 15.082], [0.302, 3.459, 10.624], [7.724, 1.732, 15.589], [8.575, 6.222, 10.549], [0.328, 7.123, 9.116], [0.412, 4.68, 11.718], [9.745, 9.933, 12.886], [3.26, 9.481, 13.804], [0.644, 3.569, 9.024], [4.739, 2.2, 7.869], [10.146, 8.079, 6.741], [4.772, 8.794, 7.13], [7.21, 8.879, 12.195], [6.522, 4.073, 8.204], [7.016, 1.912, 6.592], [3.622, 9.763, 9.309], [6.17, 6.789, 8.251], [4.927, 1.288, 10.358], [5.922, 2.996, 7.113], [5.887, 7.631, 6.878], [6.5, 0.947, 10.423], [8.675, 8.676, 7.225], [7.358, 9.763, 16.426], [8.685, 10.321, 7.274], [9.226, 3.011, 10.673], [0.257, 4.085, 6.416], [2.465, 3.141, 7.041], [4.334, 7.15, 14.69], [2.119, 8.528, 7.559], [7.323, 1.287, 9.04], [10.026, 3.853, 7.87], [3.101, 0.407, 6.973], [5.366, 3.873, 5.853], [5.386, 6.114, 15.383], [0.922, 7.451, 7.622], [7.129, 6.0, 11.264], [5.886, 5.347, 10.344], [9.201, 5.213, 8.27], [2.429, 4.076, 17.349], [0.696, 4.371, 14.246], [3.167, 1.871, 7.721], [7.318, 8.254, 6.387], [9.609, 2.423, 23.018], [8.254, 9.427, 24.479], [3.003, 5.923, 24.489], [8.253, 5.923, 24.48], [9.622, 5.922, 23.012], [6.952, 4.17, 24.118], [9.621, 9.424, 23.01], [9.42, 5.868, 20.842], [3.661, 1.026, 18.847], [6.041, 0.355, 19.215], [1.707, 7.673, 24.119], [6.958, 7.674, 24.11], [1.507, 5.626, 20.14], [8.195, 0.687, 22.528], [5.804, 2.425, 24.547], [10.474, 2.09, 19.154], [8.613, 7.658, 20.256], [2.945, 4.166, 22.537], [9.353, 2.36, 20.881], [1.699, 0.675, 24.126], [9.284, 10.041, 14.43], [6.87, 2.361, 20.457], [6.607, 4.132, 18.726], [9.349, 0.713, 11.968], [4.531, 9.917, 17.902], [0.551, 2.423, 24.548], [5.474, 4.171, 22.734], [5.377, 2.289, 18.962], [2.959, 4.314, 20.448], [4.369, 5.924, 23.016], [0.226, 4.171, 22.735], [5.814, 5.928, 24.538], [2.006, 1.39, 13.927], [9.535, 3.918, 18.896], [2.958, 7.675, 22.534], [5.473, 0.677, 22.734], [4.357, 2.425, 23.025], [1.341, 10.117, 20.14], [2.703, 0.88, 20.523], [4.148, 6.029, 20.855], [5.815, 9.422, 24.54], [5.322, 1.3, 17.007], [5.484, 7.675, 22.722], [0.297, 7.765, 19.032], [6.952, 0.676, 24.117], [8.742, 0.939, 18.671], [4.369, 9.425, 23.018], [8.238, 8.272, 15.221], [2.995, 2.426, 24.507], [0.063, 5.766, 18.716], [8.196, 4.164, 22.53], [8.016, 4.054, 20.31], [0.562, 5.927, 24.542], [4.088, 9.294, 20.904], [3.003, 9.426, 24.49], [4.224, 2.586, 20.837], [0.225, 0.678, 22.735], [2.944, 0.687, 22.539], [5.41, 7.748, 20.406], [8.598, 6.611, 18.35], [1.7, 4.17, 24.125], [8.246, 2.425, 24.497], [6.832, 6.89, 15.892], [0.236, 7.674, 22.725], [2.678, 0.084, 16.671], [8.209, 7.676, 22.524], [7.748, 0.438, 20.386], [1.835, 3.38, 12.976], [9.788, 8.859, 16.604], [0.561, 9.421, 24.541], [3.578, 3.934, 18.542], [2.158, 8.187, 15.837], [5.563, 3.553, 12.881], [2.017, 8.022, 20.434], [1.284, 2.924, 17.774], [6.563, 6.108, 17.971], [0.448, 0.55, 17.589], [6.876, 6.293, 20.228], [9.057, 0.316, 16.65], [4.953, 5.644, 16.882], [3.548, 3.967, 12.474], [6.847, 9.172, 13.77], [9.509, 5.138, 13.542], [2.964, 8.652, 18.518], [8.7, 4.315, 15.293], [2.87, 3.352, 15.971], [1.706, 1.67, 16.087], [1.282, 9.077, 17.391], [9.341, 9.465, 20.898], [5.975, 0.517, 15.264], [5.4, 1.643, 13.869], [1.187, 2.359, 11.384], [1.587, 2.562, 20.379], [7.058, 2.034, 11.546], [6.996, 8.952, 20.538]]}, "structure_after_r2SCAN": {"cell_angstrom": [10.5, 10.5, 30.0], "elements": "O Si O O O O Si O O O Si O O O Si O O Si O Si O Si O O O Si O Si Si O Si Si O O O O Si O O O O O Si O O O O O Si Si Si Si O O O O O O O O Si O O Si Si Si O O Si O Si O Hf O O O Hf Hf Hf O O O Hf Hf O O O Hf Hf O O Hf O O O O Hf O O Hf Hf Hf O O O O O O Hf O Hf O O O O O Hf O Hf Hf O Hf O Hf O O O O O O Hf O Hf O O O O O Hf Hf O O O O Y Y O Zr O O Zr O O O Zr O O O Zr Zr O Zr O O O O O", "tags": "10101111011001011011101010001011110111000010000100101010010000010110110022222221112212211212111112211222112221112121212121212121221122121211121111111111111111111111111", "positions_angstrom": [[5.356, 7.955, 18.313], [9.276, 6.598, 9.169], [0.734, 9.723, 12.722], [2.996, 5.014, 5.452], [5.545, 4.85, 14.341], [8.752, 8.779, 12.072], [8.724, 2.77, 14.919], [8.86, 2.817, 13.261], [1.563, 6.036, 7.183], [6.52, 7.433, 11.699], [2.133, 10.494, 12.975], [9.256, 2.443, 7.737], [2.486, 1.594, 9.176], [9.201, 6.976, 14.131], [8.118, 1.306, 7.626], [6.636, 9.968, 10.994], [10.009, 1.973, 15.541], [5.619, 5.34, 8.723], [2.826, 0.342, 11.578], [3.416, 0.641, 10.144], [4.599, 9.302, 15.812], [3.418, 9.474, 7.706], [1.326, 5.432, 17.25], [8.483, 7.932, 8.651], [7.457, 4.952, 12.396], [4.455, 5.193, 6.155], [5.246, 6.572, 5.793], [1.819, 4.564, 6.52], [8.62, 2.15, 11.801], [4.248, 5.209, 7.813], [3.432, 8.478, 14.955], [0.261, 3.476, 10.61], [7.587, 1.735, 15.428], [8.543, 6.229, 10.537], [0.328, 7.123, 9.116], [0.365, 4.712, 11.678], [9.642, 9.94, 12.791], [3.14, 9.472, 13.706], [0.644, 3.569, 9.024], [4.739, 2.2, 7.869], [10.146, 8.079, 6.741], [4.772, 8.794, 7.13], [7.115, 8.878, 12.111], [6.522, 4.073, 8.204], [7.016, 1.912, 6.592], [3.622, 9.763, 9.309], [6.17, 6.789, 8.251], [4.892, 1.321, 10.354], [5.922, 2.996, 7.113], [5.887, 7.631, 6.878], [6.461, 0.954, 10.391], [8.675, 8.676, 7.225], [7.226, 9.768, 16.314], [8.685, 10.321, 7.274], [9.178, 3.052, 10.609], [0.257, 4.085, 6.416], [2.465, 3.141, 7.041], [4.211, 7.134, 14.5], [2.119, 8.528, 7.559], [7.323, 1.287, 9.04], [10.026, 3.853, 7.87], [3.101, 0.407, 6.973], [5.366, 3.873, 5.853], [5.243, 6.102, 15.225], [0.922, 7.451, 7.622], [7.095, 5.995, 11.241], [5.851, 5.323, 10.34], [9.201, 5.213, 8.27], [2.237, 4.094, 17.195], [0.62, 4.425, 14.218], [3.167, 1.871, 7.721], [7.318, 8.254, 6.387], [9.376, 2.453, 22.862], [8.021, 9.457, 24.322], [2.771, 5.953, 24.332], [8.021, 5.952, 24.323], [9.389, 5.952, 22.855], [6.72, 4.2, 23.961], [9.389, 9.454, 22.853], [9.198, 5.895, 20.682], [3.467, 1.062, 18.661], [5.838, 0.375, 19.066], [1.474, 7.703, 23.962], [6.726, 7.704, 23.953], [1.291, 5.624, 19.98], [7.963, 0.717, 22.372], [5.571, 2.455, 24.39], [10.3, 2.1, 19.017], [8.395, 7.686, 20.101], [2.713, 4.195, 22.381], [9.145, 2.377, 20.726], [1.466, 0.705, 23.969], [9.154, 10.072, 14.323], [6.668, 2.379, 20.289], [6.426, 4.156, 18.568], [9.278, 0.71, 11.847], [4.357, 9.923, 17.753], [0.319, 2.453, 24.391], [5.242, 4.201, 22.577], [5.183, 2.307, 18.785], [2.745, 4.326, 20.291], [4.137, 5.953, 22.859], [-0.007, 4.201, 22.579], [5.581, 5.958, 24.382], [1.884, 1.384, 13.862], [9.351, 3.933, 18.756], [2.725, 7.705, 22.377], [5.241, 0.707, 22.577], [4.125, 2.454, 22.868], [1.15, 10.146, 19.986], [2.539, 0.876, 20.358], [3.926, 6.056, 20.705], [5.582, 9.452, 24.383], [5.161, 1.302, 16.84], [5.252, 7.705, 22.565], [0.112, 7.775, 18.867], [6.72, 0.706, 23.96], [8.57, 0.95, 18.526], [4.136, 9.455, 22.861], [8.093, 8.269, 15.12], [2.762, 2.456, 24.35], [-0.15, 5.779, 18.558], [7.964, 4.194, 22.373], [7.816, 4.062, 20.146], [0.33, 5.957, 24.386], [3.883, 9.341, 20.755], [2.77, 9.456, 24.333], [4.021, 2.605, 20.684], [-0.007, 0.708, 22.578], [2.712, 0.717, 22.382], [5.191, 7.773, 20.256], [8.391, 6.645, 18.185], [1.468, 4.2, 23.968], [8.013, 2.455, 24.341], [6.676, 6.881, 15.745], [0.004, 7.704, 22.568], [2.526, 0.034, 16.521], [7.976, 7.705, 22.368], [7.545, 0.463, 20.223], [1.772, 3.418, 12.963], [9.651, 8.86, 16.464], [0.329, 9.45, 24.384], [3.382, 3.967, 18.394], [2.054, 8.129, 15.725], [5.477, 3.541, 12.745], [1.802, 8.03, 20.281], [1.116, 2.928, 17.644], [6.362, 6.134, 17.828], [0.307, 0.535, 17.463], [6.651, 6.324, 20.066], [8.925, 0.316, 16.507], [4.768, 5.675, 16.724], [3.465, 3.971, 12.378], [6.729, 9.195, 13.671], [9.457, 5.172, 13.485], [2.793, 8.647, 18.402], [8.584, 4.324, 15.194], [2.702, 3.346, 15.835], [1.568, 1.648, 15.995], [1.129, 9.047, 17.238], [9.133, 9.486, 20.738], [5.842, 0.505, 15.115], [5.248, 1.629, 13.729], [1.104, 2.366, 11.396], [1.402, 2.562, 20.233], [7.018, 2.036, 11.512], [6.783, 8.974, 20.385]]}, "run_times": ["melt and quench of 2 cells with the learned potential PET-MAD, 64 runs (167 atoms): 2,131 to 6,857 s each on 4 vCPUs (AMD EPYC, Intel Xeon).", "r²SCAN relaxation, 127 runs (167 atoms): 118 to 1,053 s each on 16 vCPUs (AMD EPYC, Intel Xeon).", "HSE06 single point, 4 runs (167 atoms): 379 to 1,100 s each on 16 vCPUs (AMD EPYC)."]}